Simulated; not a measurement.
{"formula": "CsSrIrH6", "space_group": "P312", "property": "refractive index and optical absorption", "method": {"name": "r²SCAN by independent particles, moved to HSE06's gap, without excitons, local fields, phonons or spin–orbit coupling", "program": "dft", "known_error": "In our tests on 54 crystals with direct gaps over 1.2 eV, it missed the refractive index measured below the gap by 3% on average, while Abbe numbers were about a quarter too high, and absorption near the edge was often only half the measured."}, "notes": ["If p, d or f levels of Ir form a band edge, spin–orbit coupling mixes them, which can brighten a weak or forbidden transition, though not one that parity forbids.", "If this gap lies between the filled and the empty d levels of Ir, excitations within that shell can absorb light far below it.", "The onsets share the error of HSE06's gap. In our tests on nine compounds of Pd, Pt or Ir without moments, none an oxide, fluoride or chloride, HSE06 missed the measured gap by 0.3 eV on average, either way.", "The remaining notes are on the crystal's structure and ground state.", "The gap in r²SCAN is typically 20 to 30% too narrow, by our tests.", "With spin–orbit coupling a gap in r²SCAN is usually too narrow, so it needn't be nearer the real one than the gap without."], "caution": "Some of these results are doubtful; see the notes after them.", "structure": {"cell": {"a": 5.533, "c": 6.239}, "sites": [["Cs", "1a", 0, 0, 0], ["Sr", "1d", "1/3", "2/3", 0.5], ["Ir", "1f", "2/3", "1/3", 0.5], ["H", "6l", 0.4252, 0.1033, 0.6671]], "relaxed_in": "r²SCAN", "starting_structure": "a calculated one from the Alexandria database"}, "values": {"refractive_index_at_long_wavelengths": 1.78, "electronic_permittivity": 3.16, "refractive_index_at_589_nm": 1.82, "refractive_index_at_589_nm_by_polarisation": {"across c": 1.83, "along c": 1.81}, "birefringence_at_long_wavelengths": 0.02, "birefringence_at_589_nm": 0.018, "abbe_number": 25, "onset_of_direct_absorption_at_1_per_μm_eV": 4.16, "onset_above_band_gap_eV": 0.42, "onset_of_direct_absorption_at_10_per_μm_eV": 4.98, "direct_absorption_at_589_nm_per_μm": 0, "efficiency_of_an_ideal_solar_cell_0.5_μm_thick_by_direct_absorption_percent": 0.1}, "ground_state": {"method": "r²SCAN", "program": "dft", "energy_above_hull_meV_per_atom": 94, "magnetic_order": "none"}, "notes_on_the_results": {"notes": ["Every transition is moved up by 0.91 eV, which makes the least direct gap 3.75 eV, as in HSE06. That is also its band gap, to within 0.02 eV.", "The transition across r²SCAN's least direct gap, at Γ, is weak: its Kane energy 2|p|²/m is 0.05 eV, as a mean over polarisations (0.07 across c and 0.00 along c). That is summed over the 2 transitions within about 0.03 eV of the lowest. The first transition at that point whose mean Kane energy is 1 eV or more lies 1.01 eV higher.", "Direct absorption that is under 1 per μm, but can still matter in a thick piece, begins at the least direct gap of 3.75 eV.", "The polarisations' onsets lie close together: their spread, from where one reaches 1 per μm to where all do, is 0.07 eV.", "Up to 11 eV, the mean ε₂, smoothed by 0.1 eV, has peaks of 6.5 at 7.2 eV, 2.3 at 9.5 eV and 2.3 at 10.3 eV.", "Spin–orbit coupling, which is left out, narrows the least direct gap by 0.36 eV, and may move the onsets by as much."]}, "run_times": {"this_property": ["HSE06 single point with band energies (9 atoms, 4×4×4 k-mesh, bands at 2 k-points): 6 s on 16 vCPUs (AMD EPYC).", "r²SCAN single point with independent-particle optics (9 atoms, 5×5×5 k-mesh, 65 bands, k·p interpolation between the k-points): 64 s on 4 vCPUs (Intel Xeon).", "r²SCAN single point with independent-particle optics (9 atoms, 5×5×5 k-mesh, 1 k-point for the optics, 27 empty bands): 17 s on 4 vCPUs (Intel Xeon).", "Together these used 7.0 vCPU-minutes."]}}